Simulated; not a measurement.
{"formula": "YPdIn", "space_group": "Pnma", "property": "optical response and colour of a metal", "method": {"name": "r²SCAN", "program": "dft", "known_error": "In our tests on 21 metals, its reflectance near 633 nm missed the measured one by 4 percentage points in the median, but by 19 to 28 in copper, TiN and AuAl₂, and in an earlier test by 38 in VN."}, "notes": ["The spectrum is that of independent particles, without local fields or spin–orbit coupling. The free electrons' damping isn't calculated, but taken as 0.1 eV. The transitions between bands are smeared by 0.1 eV, and their lifetimes, which would smooth peaks and dips, are left out.", "A reflectance is a flat surface's at normal incidence, and the colour is that of its mirror reflection in daylight. They and ε are means over polarisations. The film is free-standing and has that mean ε, and the sunlight is AM1.5G. The sphere is far smaller than the wavelength, and a value for a range is a mean over photon energy.", "The lowest plasmon is taken as the first energy at which ε₁ rises through zero with an ε₂ under 2, or under 5 if that zero is sharp. The strongest peak of energy loss can lie far higher. Over 8 eV ε₁ often grazes zero, so the plasmon can be many eV wide, and another zero could have counted. Its energy hasn't been tested against measurement."], "values": {"unscreened_plasma_energy_of_free_electrons_eV": 3.6, "least_unscreened_plasma_energy_over_polarisations_eV": 2.96, "polarisation_of_plasmon_and_onset": "along a", "lowest_plasmon_eV": 12.23, "interband_onset_eV": null, "reflectance_percent": {"450 nm": 49, "550 nm": 53, "633 nm": 58, "650 nm": 57}, "permittivity_at_633_nm": {"ε1": -3.2, "ε2": 19}, "interband_ε2": {"0.5 eV": 52, "0.75 eV": 45, "1 eV": 39, "1.25 eV": 29, "1.5 eV": 24, "2 eV": 18, "3 eV": 8.8, "5 eV": 6.1}, "plasmonic_quality_−ε1/ε2_at_633_nm": 0.17, "colour_CIELAB": {"L*": 79, "a*": 1, "b*": 5, "C*": 5}, "sunlight_absorbed_by_an_opaque_piece_percent": 41, "daylight_through_a_10_nm_film_percent": 28, "width_of_hyperbolic_range_eV": 0.0, "absorption_of_a_small_sphere_in_water_um2_per_um3": {"400 to 700 nm": 21, "700 to 1350 nm": 5.4}, "mean_interband_ε2_from_800_to_2500_nm": 37}, "structure": {"cell": {"a": 7.025, "b": 4.545, "c": 8.228}, "sites": [["Y", "4c", 0.0324, 0.25, 0.1828], ["Pd", "4c", 0.2541, 0.25, 0.8838], ["In", "4c", 0.1515, 0.25, 0.563]], "relaxed_in": "r²SCAN", "starting_structure": "a calculated one from the Alexandria database"}, "ground_state": {"method": "r²SCAN", "program": "dft", "energy_above_hull_meV_per_atom": 29, "magnetic_order": "none"}, "notes_on_the_results": {"notes": ["The free electrons' plasma energy is 3.60 eV (3.9 along a, 3.9 along b and 3.0 along c). The plasmon is given for light polarised along a, where the crystal conducts best. That polarisation's ε₁ first rises through zero at 0.74 eV, but with an ε₂ of 58 that is too damped to count as a plasmon. The lowest zero that is sharp, or has little loss, is the plasmon at 12.23 eV.", "Up to 8 eV, the mean ε₂ of the transitions between bands has a local peak of 11 at 3.7 eV. For light polarised along a, the ε₂ of the transitions between bands is already over 1 at 0.3 eV, the lowest energy that is looked at, so no onset is given. A clear window, in which it stays under 1 just above the plasmon, is looked for only where the plasmon lies under 5 eV.", "At 633 nm, by axis, ε is −11 + 14i along a, −1.0 + 13i along b and 2.7 + 29i along c. Depending on the polarisation, it reflects 67% along a, 48% along b and 58% along c, a contrast of 20 points by the unrounded values.", "The absorption of a small sphere of it in water has no strong, clear peak between 0.5 and 5 eV, but rises to 80 μm² per μm³ by 5 eV. The sphere's plasmon needs ε₁ near −3.5 and a small ε₂.", "From 0.56 eV to 2.01 eV, ε₁ is negative for one polarisation and positive for another, and that is the widest of several such stretches. But to count as hyperbolic it has to be larger in size than ε₂ in both, and no such range is 0.05 eV wide. Within that stretch it comes nearest at 0.72 eV, where ε is −0.45 + 57i along a, −19 + 46i along b and 13 + 40i along c.", "The remaining notes are on the crystal's structure and ground state.", "The crystal lies 29 meV per atom above another structure of this formula, one from the Materials Project in space group P-62m."]}, "run_times": {"this_property": ["r²SCAN single point with independent-particle optics (12 atoms, 224 k-points, 112-point k-mesh for the optics, 201 bands, k·p interpolation between the k-points): 3.3 min on 4 vCPUs (Intel Xeon)."]}}